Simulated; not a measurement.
{"formula": "Ag3ZnGaAl", "space_group": "P2_1/m", "property": "relaxed structure and formation energy", "method": {"name": "r²SCAN", "program": "dft", "known_error": "On alloys and other crystals with few anions or none in our tests, it missed measured formation enthalpies by 0.05 eV per atom and volumes by 1.5% on average. Its competing phases and elements may have used any of our builds. Put on one zero, their energies agreed within 0.13 meV per atom in nine of ten, but about one magnetic run in fifty ended in another state."}, "notes": ["The hull is built from a list of measured and predicted phases of these elements, in the same method. Most of those were relaxed by a learned potential and then loosely by DFT, which in a few left the potential's cell as it was.", "In our tests the cohesive energies of 22 transition metals missed by 0.4 eV per atom on average, and a compound carries its elements' errors in proportion.", "The states at the Fermi level are averaged over about 0.1 eV.", "A label such as Ag1 counts that element's sites, in the structure's order.", "The formation energy is relative to fcc Ag, hcp Zn, α-Ga and fcc Al.", "Our list of phases has no other structure of this formula, so none was compared."], "structure": {"cell": {"a": 8.405, "b": 2.959, "c": 8.319, "beta": 108.71}, "sites": [["Ag", "2e", 0.1171, 0.25, 0.4392], ["Ag", "2e", 0.6309, 0.25, 0.957], ["Ag", "2e", 0.6313, 0.25, 0.3015], ["Zn", "2e", 0.6187, 0.25, 0.623], ["Ga", "2e", 0.1231, 0.25, 0.1204], ["Al", "2e", 0.1308, 0.25, 0.7912]], "relaxed_in": "r²SCAN", "before_relaxation": {"source": "a calculated one from the Alexandria database", "space_group": "P2_1/m", "cell": {"a": 8.121, "b": 3.232, "c": 8.369, "beta": 110.55}, "sites": [["Ag", "2e", 0.1084, 0.25, 0.4311], ["Ag", "2e", 0.6239, 0.25, 0.9515], ["Ag", "2e", 0.6401, 0.25, 0.3069], ["Zn", "2e", 0.6178, 0.25, 0.6236], ["Ga", "2e", 0.1275, 0.25, 0.1182], ["Al", "2e", 0.1411, 0.25, 0.7979]]}}, "values": {"formation_energy_eV_per_atom": 0.008, "energy_above_hull_meV_per_atom": 56, "cohesive_energy_eV_per_atom": 2.74, "band_gap_eV": 0.0, "states_at_fermi_level_per_eV_per_atom": 0.27, "unenhanced_sommerfeld_coefficient_mJ_per_K2_per_mol_of_atoms": 0.63, "density_g_per_cm3": 8.23, "volume_Å3_per_atom": 16.33, "magnetic_order": "none", "dimensions_of_bonding": 3, "is_polar": false, "nearest_neighbours_Å": {"Ag–Ga": 2.67, "Ag–Zn": 2.71, "Ga–Al": 2.76}, "neighbours": {"Ag1": "1 Ga at 2.67 Å, 3 Al (2 at 2.76 and 1 at 2.89 Å), 2 Zn at 2.85 Å and 6 Ag (2 at 2.89, 2 at 2.90 and 2 at 2.96 Å) [cuboctahedron]", "Ag2": "1 Zn at 2.75 Å, 2 Ga at 2.78 Å, 2 Al at 2.81 Å and 7 Ag at 2.87 to 2.96 Å [cuboctahedron]", "Ag3": "3 Zn (1 at 2.71 and 2 at 2.80 Å), 2 Al at 2.79 Å and 7 Ag at 2.87 to 2.96 Å [cuboctahedron]", "Zn": "6 Ag at 2.71 to 2.85 Å, 4 Zn (2 at 2.78 and 2 at 2.96 Å) and 2 Ga at 2.91 Å [cuboctahedron]", "Ga": "3 Ag (1 at 2.67 and 2 at 2.78 Å), 3 Al (1 at 2.76 and 2 at 2.88 Å), 4 Ga (2 at 2.80 and 2 at 2.96 Å) and 2 Zn at 2.91 Å [cuboctahedron]", "Al": "3 Ga (1 at 2.76 and 2 at 2.88 Å), 7 Ag at 2.76 to 2.89 Å and 2 Al at 2.96 Å [cuboctahedron]"}, "lowest_mixture_of_other_formulas": [{"formula": "Ag3Al", "space_group": "R3", "share_of_atoms": 0.5, "formation_energy_eV_per_atom": -0.064, "structure_is_from": "the Materials Project"}, {"formula": "AgZn2", "space_group": "Fd-3m", "share_of_atoms": 0.25, "formation_energy_eV_per_atom": -0.048, "structure_is_by_analogy": true}, {"formula": "Ga", "share_of_atoms": 0.167}, {"formula": "AgAl", "space_group": "Pmmn", "share_of_atoms": 0.083, "formation_energy_eV_per_atom": -0.043, "structure_is_from": "Alexandria"}], "energy_above_that_mixture_meV_per_atom": 56}, "notes_on_the_results": {"notes": ["DFT reaches this structure both by itself and after a learned potential has taken the relaxation's first steps. No distortion of lower symmetry was looked for, except any that an order of spins or orbitals brings, so the crystal may be unstable against one.", "No lower state came from starting with parallel spins."]}, "run_times": {"relaxation_and_ground_state": ["The learned potential PET-MAD, first guess at the structure, which DFT may not use (12 atoms): 14 s on 4 vCPUs (AMD EPYC).", "r²SCAN single point, 4 runs (12 atoms): from 13 s (168 k-points, light settings) to 21 s (48 k-points, spin-polarised) on 4 vCPUs (AMD EPYC), summing to 64 s.", "r²SCAN single point, 6 runs (12 atoms): from 6 s (168 k-points, spin-polarised, light settings) to 15 s (468 k-points) on 16 vCPUs (AMD EPYC), summing to 64 s.", "r²SCAN relaxation, 6 runs (12 atoms): from 8 s (84 k-points, 2 steps) to 38 s (468 k-points, 9 steps) on 16 vCPUs (AMD EPYC), summing to 1.9 min.", "r²SCAN single point with band energies (12 atoms, 216 k-points, bands at 336 k-points): 18 s on 16 vCPUs (AMD EPYC).", "Together these used 58 vCPU-minutes."]}}